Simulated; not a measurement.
{"material": "amorphous Ba₀.₈Nb₀.₂O₁.₃ on GaN", "family": "amorphous insulators on GaN and silicon carbide", "design": {"channel": "GaN", "host": "Ba", "guest": "Nb", "share": 0.2, "nitrogen": 0}, "what": "one cell of amorphous Ba₀.₈Nb₀.₂O₁.₃", "formula": "Ba32Nb8O52", "method": "Quenched from the melt with the learned potential PET-MAD, which also gave the vibrations, and relaxed with its cell in r²SCAN (our DFT code). The gap with vibrations is from one snapshot, so its difference from the gap at rest is noisy. A gap is at Γ. It passes over one filled level for every 20 anions, and up to as many empty ones that are spread over fewer than ten atoms. Our DFT code is version 0.2.0, and VASP is version 6.6.1, in our patched build r10. PET-MAD gives forces in two ways, as the gradient of its energy and by a quicker direct prediction, which needn't agree with it. This cell was quenched with the gradient, and the glasses in the method's own check against measurements with the direct forces. The optical permittivity is from r²SCAN in VASP.", "check_against_measurements": {"summary": "Barriers for holes were compared with 18 photoemission values from three groups, mostly of simple oxides on GaN. A change of insulator within one group's values was 0.63 eV off, against 1.03 eV for predicting no change, but among the metal oxides alone it was hardly better than predicting no change. Barriers for electrons failed the same check (1.6 eV off, no better than no change), and oxynitrides, the interface's own dipole and the other properties are unchecked.", "properties": {"barrier for holes": {"bar": "missed, with an error in a change of 0.63 eV, where 0.5 was allowed and predicting no change gives 1.03", "least_change_taken_as_resolved": "0.65 eV"}}, "failed": {"barrier for electrons": "an error in a change of 1.63 eV, against a bar of 0.50 and 1.60 for predicting no change"}}, "known_limit": "Against 12 measured cases on GaN and SiC, ten of this method's conduction edges were within about 0.8 eV, as often high as low. MgO's was about 3 eV too low, and that of an oxide of Al and Ti 1.5 eV too high. So a change in the barrier for electrons between insulators was no better than predicting none.", "caveats": ["By our own rule, a cell is partly crystallised if its cations' strongest Bragg peak is over half a perfect crystal's. Glassy ones have 0.15 to 0.4 of it, and some lie between.", "The hybrid's gaps of these glasses can miss those of real films by about 2 eV either way. Silica's is 9.9 eV against a measured 8.9 (Afanas'ev and Stesmans, 2000), and MgO's barriers on GaN are 2.3 eV for holes and 0.1 for electrons, against a measured 1.2 and 2.8 (Supardan and colleagues, 2019)."], "quench_ps": 13.8, "partly_crystallised": false, "density_g_cm3": 4.683, "optical_permittivity_zz": 3.289, "gap_ev": {"r2scan": 2.838, "hse06": 3.724, "dielectric_dependent_pbe0": 4.885, "dielectric_dependent_pbe0_with_vibrations": 4.669}, "cations": {"Ba": {"anions_around": 5.312, "median_bond_angstrom": 2.672}, "Nb": {"anions_around": 4.625, "median_bond_angstrom": 1.871}}, "largest_force_left_ev_angstrom": 0.04, "structure_from_learned_potential": {"lattice_angstrom": [[12.882, 0.0, 0.0], [0.0, 12.882, 0.0], [0.0, 0.0, 12.882]], "sites_fractional": [["Ba", 0.0672, 0.2349, 0.8795], ["Nb", 0.8756, 0.0466, 0.975], ["Ba", 0.2811, 0.8857, 0.2647], ["Ba", 0.2414, 0.5443, 0.8158], ["Nb", 0.0829, 0.8763, 0.4693], ["Ba", 0.7599, 0.8105, 0.0462], ["Ba", 0.3861, 0.2797, 0.8129], ["Ba", 0.5296, 0.9601, 0.2184], ["O", 0.2406, 0.9019, 0.8174], ["Ba", 0.9434, 0.4406, 0.7148], ["O", 0.5991, 0.8154, 0.895], ["O", 0.54, 0.7406, 0.4752], ["Ba", 0.104, 0.7626, 0.711], ["Nb", 0.7987, 0.1869, 0.7756], ["O", 0.4516, 0.2585, 0.473], ["O", 0.8088, 0.3263, 0.8191], ["O", 0.7864, 0.1613, 0.9533], ["Ba", 0.3307, 0.075, 0.4642], ["O", 0.1139, 0.4242, 0.9235], ["Nb", 0.2081, 0.3978, 0.0475], ["Ba", 0.2344, 0.0827, 0.0989], ["O", 0.7048, 0.8354, 0.5526], ["Ba", 0.7624, 0.0917, 0.2684], ["O", 0.5227, 0.2999, 0.6709], ["O", 0.9997, 0.9067, 0.5817], ["Nb", 0.568, 0.8858, 0.4905], ["Nb", 0.2805, 0.0372, 0.7826], ["O", 0.3621, 0.4682, 0.4668], ["Ba", 0.7233, 0.5882, 0.1968], ["Ba", 0.0149, 0.1209, 0.6095], ["O", 0.1842, 0.7929, 0.5276], ["Ba", 0.485, 0.4628, 0.0453], ["O", 0.8403, 0.4872, 0.5675], ["Ba", 0.355, 0.6931, 0.4727], ["O", 0.1676, 0.8496, 0.1125], ["O", 0.5533, 0.3176, 0.929], ["Ba", 0.9731, 0.5956, 0.4676], ["Ba", 0.5991, 0.1434, 0.5902], ["O", 0.1439, 0.272, 0.0767], ["Ba", 0.638, 0.4175, 0.77], ["O", 0.0063, 0.7992, 0.3718], ["O", 0.5351, 0.9539, 0.6127], ["O", 0.1439, 0.9947, 0.4164], ["O", 0.0608, 0.2927, 0.6751], ["O", 0.8003, 0.2004, 0.6318], ["O", 0.831, 0.9993, 0.1025], ["O", 0.2206, 0.0777, 0.6575], ["O", 0.0812, 0.4627, 0.3802], ["O", 0.3438, 0.104, 0.2715], ["O", 0.4353, 0.9108, 0.4144], ["Ba", 0.0472, 0.8491, 0.9668], ["Ba", 0.6823, 0.6321, 0.5574], ["O", 0.6431, 0.984, 0.4059], ["Ba", 0.1719, 0.4103, 0.5603], ["O", 0.8707, 0.4618, 0.1297], ["O", 0.9349, 0.7227, 0.0704], ["O", 0.1383, 0.6925, 0.8884], ["Nb", 0.5751, 0.6742, 0.8835], ["Nb", 0.45, 0.3831, 0.5548], ["O", 0.921, 0.1123, 0.7954], ["O", 0.4363, 0.6376, 0.9019], ["Ba", 0.4642, 0.2613, 0.2582], ["O", 0.6309, 0.6267, 0.7595], ["O", 0.3857, 0.9466, 0.086], ["O", 0.8238, 0.2688, 0.2897], ["O", 0.6056, 0.1432, 0.164], ["O", 0.0961, 0.5693, 0.654], ["O", 0.1375, 0.5029, 0.1242], ["O", 0.6818, 0.8169, 0.2162], ["O", 0.7917, 0.616, 0.378], ["O", 0.3232, 0.3834, 0.1488], ["Ba", 0.7443, 0.4024, 0.4174], ["Ba", 0.3232, 0.8049, 0.9765], ["O", 0.8472, 0.9275, 0.8966], ["O", 0.647, 0.6089, 0.9894], ["O", 0.676, 0.1055, 0.7785], ["Ba", 0.0808, 0.699, 0.2061], ["O", 0.3474, 0.4079, 0.6641], ["Ba", 0.9709, 0.5497, 0.9921], ["Ba", 0.2603, 0.4993, 0.2961], ["Ba", 0.5733, 0.1235, 0.9584], ["Ba", 0.7951, 0.8173, 0.3665], ["O", 0.4196, 0.0694, 0.7866], ["O", 0.6077, 0.4251, 0.2025], ["O", 0.2362, 0.1298, 0.8855], ["O", 0.2691, 0.6933, 0.3018], ["Ba", 0.7361, 0.3181, 0.1], ["O", 0.5738, 0.4578, 0.5422], ["O", 0.3168, 0.4147, 0.9451], ["Ba", 0.996, 0.3569, 0.2348], ["Ba", 0.697, 0.903, 0.7379], ["O", 0.0163, 0.0674, 0.9939]]}, "structure_after_r2scan": {"lattice_angstrom": [[12.472, -0.229, -0.324], [-0.229, 12.942, -0.112], [-0.324, -0.112, 13.127]], "sites_fractional": [["Ba", 0.1159, 0.2115, 0.8737], ["Nb", 0.8892, 0.0526, 0.9668], ["Ba", 0.2383, 0.8468, 0.2701], ["Ba", 0.2223, 0.5112, 0.8097], ["Nb", 0.0855, 0.8762, 0.4822], ["Ba", 0.7352, 0.8336, 0.0375], ["Ba", 0.3882, 0.2713, 0.7702], ["Ba", 0.4993, 0.9636, 0.2313], ["O", 0.247, 0.8799, 0.8509], ["Ba", 0.9482, 0.4229, 0.6888], ["O", 0.5621, 0.8089, 0.9001], ["O", 0.613, 0.7749, 0.4371], ["Ba", 0.1442, 0.7438, 0.7108], ["Nb", 0.8097, 0.217, 0.8029], ["O", 0.5616, 0.3157, 0.4453], ["O", 0.8233, 0.3596, 0.8403], ["O", 0.796, 0.1725, 0.9576], ["Ba", 0.3351, 0.0424, 0.4835], ["O", 0.0936, 0.4041, 0.9243], ["Nb", 0.196, 0.3829, 0.0468], ["Ba", 0.2251, 0.0748, 0.1244], ["O", 0.6614, 0.8564, 0.6157], ["Ba", 0.758, 0.0844, 0.2531], ["O", 0.5376, 0.3184, 0.6449], ["O", 0.0048, 0.8316, 0.5877], ["Nb", 0.5932, 0.9151, 0.4973], ["Nb", 0.3008, 0.0147, 0.834], ["O", 0.3544, 0.3768, 0.4303], ["Ba", 0.7262, 0.5926, 0.1607], ["Ba", 0.0182, 0.1186, 0.634], ["O", 0.2235, 0.8325, 0.5096], ["Ba", 0.4714, 0.452, 0.0326], ["O", 0.8271, 0.511, 0.5624], ["Ba", 0.414, 0.7067, 0.4612], ["O", 0.1303, 0.7806, 0.1197], ["O", 0.5421, 0.3227, 0.909], ["Ba", 0.9773, 0.6084, 0.4739], ["Ba", 0.6556, 0.1846, 0.5631], ["O", 0.1296, 0.2604, 0.0842], ["Ba", 0.6375, 0.43, 0.7828], ["O", 0.0293, 0.8093, 0.363], ["O", 0.5342, 0.0225, 0.5817], ["O", 0.0984, 0.0192, 0.4758], ["O", 0.0984, 0.2886, 0.6757], ["O", 0.8415, 0.2351, 0.6633], ["O", 0.8509, 0.0139, 0.0952], ["O", 0.2237, 0.0798, 0.7308], ["O", 0.08, 0.482, 0.3695], ["O", 0.345, 0.0905, 0.2996], ["O", 0.4509, 0.9014, 0.4259], ["Ba", 0.0197, 0.8185, 0.9674], ["Ba", 0.6911, 0.657, 0.5784], ["O", 0.6895, 0.9983, 0.4278], ["Ba", 0.18, 0.3997, 0.5372], ["O", 0.8732, 0.4654, 0.1296], ["O", 0.8841, 0.7034, 0.0611], ["O", 0.1038, 0.6645, 0.8754], ["Nb", 0.5413, 0.669, 0.8722], ["Nb", 0.4681, 0.3981, 0.5323], ["O", 0.9285, 0.1276, 0.819], ["O", 0.4017, 0.6198, 0.8942], ["Ba", 0.4606, 0.2684, 0.2706], ["O", 0.5878, 0.6288, 0.7469], ["O", 0.342, 0.9161, 0.117], ["O", 0.8169, 0.2755, 0.2852], ["O", 0.588, 0.1444, 0.1578], ["O", 0.1097, 0.5567, 0.6379], ["O", 0.1333, 0.4932, 0.1175], ["O", 0.6839, 0.8749, 0.2063], ["O", 0.8208, 0.6251, 0.3342], ["O", 0.321, 0.382, 0.1437], ["Ba", 0.7283, 0.429, 0.382], ["Ba", 0.293, 0.7614, 0.0096], ["O", 0.8265, 0.9402, 0.8943], ["O", 0.6244, 0.5965, 0.9648], ["O", 0.6733, 0.1597, 0.7747], ["Ba", 0.0127, 0.6507, 0.2073], ["O", 0.3598, 0.4176, 0.6373], ["Ba", 0.9521, 0.5263, 0.9668], ["Ba", 0.2653, 0.5027, 0.2878], ["Ba", 0.5598, 0.1406, 0.9646], ["Ba", 0.7913, 0.8165, 0.3487], ["O", 0.4451, 0.0323, 0.8124], ["O", 0.6076, 0.4276, 0.1905], ["O", 0.2908, 0.1069, 0.9424], ["O", 0.3224, 0.6846, 0.2998], ["Ba", 0.7358, 0.3142, 0.1053], ["O", 0.5301, 0.5286, 0.5163], ["O", 0.2965, 0.3707, 0.935], ["Ba", 0.996, 0.3544, 0.2367], ["Ba", 0.627, 0.9533, 0.7666], ["O", 0.038, 0.0424, 0.9824]]}, "run_times": ["r²SCAN and HSE06 on the channel's crystal in our DFT code (4 atoms): 11 s on 16 vCPUs (Intel Xeon).", "melt and quench of the insulator on the channel with PET-MAD, 10 runs (269 atoms): 1,080 to 2,506 s each on 16 vCPUs (AMD EPYC).", "r²SCAN relaxation of the stack in our DFT code, 10 runs (359 atoms): 585 to 1,638 s each on 16 vCPUs (Intel Xeon).", "melt, quench and vibrations of the glass with PET-MAD, on its energy's gradient, 6 runs (92 atoms): 3,452 to 3,531 s each on 4 vCPUs (AMD EPYC).", "r²SCAN relaxation of the glass in our DFT code, 6 runs (92 atoms): 336 to 816 s each on 16 vCPUs (AMD EPYC).", "levels of the glass in our DFT code, once with HSE06 and twice with dielectric-dependent PBE0, 6 runs (92 atoms): 296 to 708 s each on 16 vCPUs (AMD EPYC, Intel Xeon)."]}